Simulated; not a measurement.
{"formula": "Mg3Ir2PdIn3", "space_group": "P-62m", "property": "optical response and colour of a metal", "method": {"name": "r²SCAN", "program": "dft", "known_error": "In our tests on 21 metals, its reflectance near 633 nm missed the measured one by 4 percentage points in the median, but by 19 to 28 in copper, TiN and AuAl₂, and in an earlier test by 38 in VN."}, "notes": ["The spectrum is that of independent particles, without local fields or spin–orbit coupling. The free electrons' damping isn't calculated, but taken as 0.1 eV. The transitions between bands are smeared by 0.1 eV, and their lifetimes, which would smooth peaks and dips, are left out.", "A reflectance is a flat surface's at normal incidence, and the colour is that of its mirror reflection in daylight. They and ε are means over polarisations. The film is free-standing and has that mean ε, and the sunlight is AM1.5G. The sphere is far smaller than the wavelength, and a value for a range is a mean over photon energy.", "The lowest plasmon is taken as the first energy at which ε₁ rises through zero with an ε₂ under 2, or under 5 if that zero is sharp. The strongest peak of energy loss can lie far higher. Over 8 eV ε₁ often grazes zero, so the plasmon can be many eV wide, and another zero could have counted. Its energy hasn't been tested against measurement."], "values": {"unscreened_plasma_energy_of_free_electrons_eV": 5.0, "least_unscreened_plasma_energy_over_polarisations_eV": 3.74, "polarisation_of_plasmon_and_onset": "across c", "lowest_plasmon_eV": 13.82, "interband_onset_eV": null, "reflectance_percent": {"450 nm": 48, "550 nm": 53, "633 nm": 63, "650 nm": 65}, "permittivity_at_633_nm": {"ε1": -7.4, "ε2": 12}, "interband_ε2": {"0.5 eV": 84, "0.75 eV": 41, "1 eV": 38, "1.25 eV": 32, "1.5 eV": 24, "2 eV": 12, "3 eV": 12, "5 eV": 6.2}, "plasmonic_quality_−ε1/ε2_at_633_nm": 0.62, "colour_CIELAB": {"L*": 79, "a*": 3, "b*": 7, "C*": 8}, "sunlight_absorbed_by_an_opaque_piece_percent": 34, "daylight_through_a_10_nm_film_percent": 34, "width_of_hyperbolic_range_eV": 0.0, "absorption_of_a_small_sphere_in_water_um2_per_um3": {"400 to 700 nm": 21, "700 to 1350 nm": 3.8}, "mean_interband_ε2_from_800_to_2500_nm": 40}, "structure": {"cell": {"a": 7.685, "c": 3.162}, "sites": [["Mg", "3f", 0.3858, 0, 0], ["Ir", "2d", "1/3", "2/3", 0.5], ["Pd", "1a", 0, 0, 0], ["In", "3g", 0.7087, 0, 0.5]], "relaxed_in": "r²SCAN", "starting_structure": "a calculated one from the Alexandria database"}, "ground_state": {"method": "r²SCAN", "program": "dft", "energy_above_hull_meV_per_atom": 79, "magnetic_order": "none"}, "notes_on_the_results": {"notes": ["The free electrons' plasma energy is 5.00 eV (5.5 across c and 3.7 along c). The plasmon is given for light polarised across c, where the crystal conducts best. With the transitions between bands, the lowest plasmon lies at 13.82 eV, where that polarisation's ε₁ rises through zero and ε₂, with the free electrons' part, is 1.1.", "For light polarised across c, the ε₂ of the transitions between bands is already over 1 at 0.3 eV, the lowest energy that is looked at, so no onset is given. A clear window, in which it stays under 1 just above the plasmon, is looked for only where the plasmon lies under 5 eV.", "At 633 nm, by axis, ε is −10 + 10i across c and −2.0 + 15i along c. Depending on the polarisation, it reflects 68% across c and 52% along c, a contrast of 16 points.", "The absorption of a small sphere of it in water has no strong, clear peak between 0.5 and 5 eV, but rises to 84 μm² per μm³ by 5 eV. The sphere's plasmon needs ε₁ near −3.5 and a small ε₂.", "From 0.91 eV to 1.34 eV, ε₁ is negative for one polarisation and positive for another, and that is the widest of several such stretches. But to count as hyperbolic it has to be larger in size than ε₂ in both, and no such range is 0.05 eV wide. Within that stretch it comes nearest at 1.16 eV, where ε is −33 + 39i across c and 5.7 + 34i along c."]}, "run_times": {"this_property": ["r²SCAN single point with independent-particle optics (9 atoms, 504 k-points, 126 bands, k·p interpolation between the k-points): 1.9 min on 4 vCPUs (AMD EPYC)."]}}